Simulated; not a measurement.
{"formula": "Mg2Rh5GeSi2", "space_group": "P4/mbm", "property": "optical response and colour of a metal", "method": {"name": "r²SCAN", "program": "dft", "known_error": "In our tests on 21 metals, its reflectance near 633 nm missed the measured one by 4 percentage points in the median, but by 19 to 28 in copper, TiN and AuAl₂, and in an earlier test by 38 in VN."}, "notes": ["The spectrum is that of independent particles, without local fields or spin–orbit coupling. The free electrons' damping isn't calculated, but taken as 0.1 eV. The transitions between bands are smeared by 0.1 eV, and their lifetimes, which would smooth peaks and dips, are left out.", "A reflectance is a flat surface's at normal incidence, and the colour is that of its mirror reflection in daylight. They and ε are means over polarisations. The film is free-standing and has that mean ε, and the sunlight is AM1.5G. The sphere is far smaller than the wavelength, and a value for a range is a mean over photon energy.", "The lowest plasmon is taken as the first energy at which ε₁ rises through zero with an ε₂ under 2, or under 5 if that zero is sharp. The strongest peak of energy loss can lie far higher. Over 8 eV ε₁ often grazes zero, so the plasmon can be many eV wide, and another zero could have counted. Its energy hasn't been tested against measurement."], "values": {"unscreened_plasma_energy_of_free_electrons_eV": 3.44, "least_unscreened_plasma_energy_over_polarisations_eV": 2.24, "polarisation_of_plasmon_and_onset": "along c", "lowest_plasmon_eV": 19.33, "interband_onset_eV": null, "reflectance_percent": {"450 nm": 48, "550 nm": 53, "633 nm": 54, "650 nm": 54}, "permittivity_at_633_nm": {"ε1": -0.05, "ε2": 16}, "interband_ε2": {"0.5 eV": 46, "0.75 eV": 41, "1 eV": 33, "1.25 eV": 28, "1.5 eV": 21, "2 eV": 16, "3 eV": 12, "5 eV": 8.3}, "plasmonic_quality_−ε1/ε2_at_633_nm": 0.0, "colour_CIELAB": {"L*": 78, "a*": 1, "b*": 5, "C*": 5}, "sunlight_absorbed_by_an_opaque_piece_percent": 44, "daylight_through_a_10_nm_film_percent": 29, "width_of_hyperbolic_range_eV": 0.0, "absorption_of_a_small_sphere_in_water_um2_per_um3": {"400 to 700 nm": 17, "700 to 1350 nm": 5.5}, "mean_interband_ε2_from_800_to_2500_nm": 33}, "structure": {"cell": {"a": 9.402, "c": 3.295}, "sites": [["Mg", "4g", 0.1705, 0.6705, 0], ["Rh", "2c", 0, 0.5, 0.5], ["Rh", "8j", 0.0741, 0.2029, 0.5], ["Ge", "2a", 0, 0, 0], ["Si", "4g", 0.3707, 0.8707, 0]], "relaxed_in": "r²SCAN", "starting_structure": "a calculated one from the Alexandria database"}, "ground_state": {"method": "r²SCAN", "program": "dft", "energy_above_hull_meV_per_atom": 20, "magnetic_order": "none"}, "notes_on_the_results": {"notes": ["The free electrons' plasma energy is 3.44 eV (2.2 across c and 5.0 along c). The plasmon is given for light polarised along c, where the crystal conducts best. That polarisation's ε₁ first rises through zero at 3.73 eV, but with an ε₂ of 7.0 that is too damped to count as a plasmon. The lowest zero that is sharp, or has little loss, is the plasmon at 19.33 eV.", "Up to 8 eV, the mean ε₂ of the transitions between bands has a local peak of 8.4 at 4.9 eV. For light polarised along c, the ε₂ of the transitions between bands is already over 1 at 0.3 eV, the lowest energy that is looked at, so no onset is given. A clear window, in which it stays under 1 just above the plasmon, is looked for only where the plasmon lies under 5 eV.", "At 633 nm, by axis, ε is 6.6 + 17i across c and −13 + 15i along c. Depending on the polarisation, it reflects 46% across c and 70% along c, a contrast of 24 points.", "Between 0.5 and 5 eV, a small sphere of it in water absorbs with its most prominent peak at 3.84 eV, where its cross-section for each volume is 48 μm² per μm³ and ε is −0.13 + 6.7i for the polarisation that absorbs most. The sphere's plasmon needs ε₁ near −3.5 and a small ε₂.", "From 1.10 eV to 2.83 eV, ε₁ is negative for one polarisation and positive for another, and that is the widest of several such stretches. But to count as hyperbolic it has to be larger in size than ε₂ in both, and no such range is 0.05 eV wide. Within that stretch it comes nearest at 1.80 eV, where ε is 6.6 + 16i across c and −16 + 20i along c."]}, "run_times": {"this_property": ["r²SCAN single point with independent-particle optics (20 atoms, 224 k-points, 112-point k-mesh for the optics, 270 bands, k·p interpolation between the k-points): 4.2 min on 4 vCPUs (Intel Xeon)."]}}